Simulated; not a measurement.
{"formula": "BaGe4O9", "space_group": "P321", "property": "dielectric response", "method": {"name": "r²SCAN perturbation theory, at 0 K", "program": "dft", "known_error": "In our tests against measurements, in r²SCAN, electronic permittivities of main-group and closed-shell compounds were typically 4% too high (65 crystals), and static ones under 20 were 4% off (85, mostly measured at room temperature)."}, "notes": ["The indices and the reflectance, at normal incidence, hold well below the gap and above the vibrations, and the polarisability is by Clausius and Mossotti's relation. A single permittivity is a mean over directions, and the single index and the reflectance follow from the mean electronic permittivity. The principal indices are listed lowest first, and the birefringence is their spread.", "Tensors have x along a and y in the plane of a and b, and a Born tensor is that of the atom at its site's listed position, with a row for each direction of the field. An element's sites are numbered in the structure's order.", "The listed frequencies are harmonic, at Γ and transverse, with each degenerate set given once. Stability away from Γ wasn't calculated.", "The static permittivity is for a cell that keeps its shape, so it leaves out any part from a piezoelectric strain.", "The remaining notes are on the crystal's structure and ground state.", "The gap in r²SCAN is typically 20 to 30% too narrow, by our tests."], "structure": {"cell": {"a": 11.65, "c": 4.755}, "sites": [["Ba", "3e", 0.332, 0, 0], ["Ge", "1a", 0, 0, 0], ["Ge", "2d", "1/3", "2/3", 0.101], ["Ge", "3f", 0.821, 0, 0.5], ["Ge", "6g", 0.1498, 0.6625, 0.5916], ["O", "3f", 0.5179, 0, 0.5], ["O", "6g", 0.0636, 0.1518, 0.2352], ["O", "6g", 0.1115, 0.7868, 0.6916], ["O", "6g", 0.182, 0.5884, 0.8752], ["O", "6g", 0.2502, 0.5137, 0.3256]], "relaxed_in": "r²SCAN", "starting_structure": "a calculated one from the Materials Project"}, "values": {"static_permittivity": 10.5, "electronic_permittivity": 3.24, "ionic_permittivity": 7.28, "refractive_index": 1.8, "principal_refractive_indices": [1.787, 1.807, 1.807], "birefringence": 0.021, "reflectance_below_the_gap": 0.082, "electronic_polarisability_Å3_per_formula_unit": 19.0, "static_permittivity_tensor": [[9.79, 0, 0], [0, 9.79, 0], [0, 0, 12.0]], "electronic_permittivity_tensor": [[3.27, 0, 0], [0, 3.27, 0], [0, 0, 3.19]], "born_charges_e": [{"site": "Ba", "mean": 2.8, "tensor": [[3.19, 0, 0], [0, 2.89, 0.04], [0, 0.22, 2.33]]}, {"site": "Ge1", "mean": 4.04, "tensor": [[3.62, 0, 0], [0, 3.62, 0], [0, 0, 4.89]]}, {"site": "Ge2", "mean": 4.04, "tensor": [[3.65, -0.08, 0], [0.08, 3.65, 0], [0, 0, 4.84]]}, {"site": "Ge3", "mean": 3.45, "tensor": [[4.05, 0, 0], [0, 3.12, -0.38], [0, 0.27, 3.18]]}, {"site": "Ge4", "mean": 3.4, "tensor": [[3.94, 0.07, -0.04], [-0.13, 3.25, 0.05], [0.06, -0.34, 3.02]]}, {"site": "O1", "mean": -1.85, "tensor": [[-1.5, 0, 0], [0, -2.77, 0.4], [0, 0.39, -1.28]]}, {"site": "O2", "mean": -1.94, "tensor": [[-1.76, -0.14, -0.43], [-0.09, -1.96, -0.4], [-0.4, -0.33, -2.09]]}, {"site": "O3", "mean": -1.86, "tensor": [[-2.48, 0.62, -0.35], [0.65, -1.81, -0.11], [-0.18, -0.15, -1.28]]}, {"site": "O4", "mean": -1.94, "tensor": [[-1.98, -0.08, -0.62], [-0.1, -1.72, 0.13], [-0.55, 0.22, -2.13]]}, {"site": "O5", "mean": -1.88, "tensor": [[-1.68, 0.19, -0.41], [0.22, -1.92, 0.43], [-0.4, 0.36, -2.06]]}], "infrared_active_frequencies_cm-1": [52, 54, 73, 77, 89, 94, 107, 118, 121, 133, 143, 153, 160, 171, 173, 181, 191, 198, 199, 209, 217, 220, 245, 250, 258, 285, 297, 306, 318, 337, 344, 349, 350, 352, 374, 378, 445, 476, 480, 497, 512, 526, 527, 532, 543, 545, 559, 560, 616, 705, 723, 730, 740, 769, 783, 800, 804, 808, 830, 844, 855, 891, 901], "permittivity_that_each_adds": [0.19, 1.25, 0.01, 0.01, 0.02, 0.23, 0.73, 0.04, 0.13, 0.0, 0.08, 0.15, 0.06, 0.07, 0.04, 0.3, 0.02, 0.08, 0.25, 0.0, 0.26, 0.44, 0.14, 0.0, 0.32, 0.54, 0.0, 0.01, 0.01, 0.06, 0.21, 0.18, 0.08, 0.02, 0.0, 0.0, 0.01, 0.0, 0.01, 0.07, 0.02, 0.01, 0.01, 0.04, 0.02, 0.03, 0.43, 0.0, 0.04, 0.09, 0.1, 0.23, 0.12, 0.0, 0.01, 0.05, 0.01, 0.01, 0.01, 0.01, 0.0, 0.01, 0.0], "other_optical_frequencies_cm-1": [84, 89, 128, 168, 203, 259, 288, 344, 389, 418, 517, 539, 545, 553, 571, 767, 807, 854, 865], "highest_polar_longitudinal_frequency_cm-1": 901}, "measured": ["Measured: refractive index 1.783 (at 589 nm, along c, polarizing microscope).", "Measured: refractive index 1.797 (at 589 nm, in the basal plane, polarizing microscope)."], "ground_state": {"method": "r²SCAN", "program": "dft", "energy_above_hull_meV_per_atom": 0, "magnetic_order": "none"}, "notes_on_the_results": {"notes": ["Of the 7.28 that the ions add to the mean permittivity, 1.25 comes from the vibration at 54 cm⁻¹ (kinetic energy 66% Ba, 21% Ge and 13% O) and 0.73 from that at 107 cm⁻¹ (60% Ba, 25% Ge and 15% O). The lowest vibration that adds 0.1 or more is at 52 cm⁻¹ (98% Ba), and adds 0.19. The polar vibrations' mean frequency, weighted by what each adds and taken over inverse squares, is 103 cm⁻¹.", "The lowest optical vibration's kinetic energy is 98% Ba, and the highest one's 94% O."]}, "run_times": {"this_property": ["r²SCAN DFPT Γ-point phonons, permittivity and Born charges with their ground state (42 atoms, 20 k-points, 96-point k-mesh for the field's response in a reduced basis): 27 min on 16 vCPUs (AMD EPYC)."]}}